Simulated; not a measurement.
{"formula": "Cs2Ag2PdBr6", "space_group": "C2/m", "property": "orbital make-up of the electronic states", "method": {"name": "r²SCAN+rVV10, with Löwdin's projections of the states", "program": "our DFT code", "known_error": "In our tests on 61 crystals, our DFT code and VASP agreed within 0.05 eV on a centre and 1 point on a share nine times in ten, but another choice of orbitals often changes a share by 10 to 60% of itself, and typically moves a centre by 0.1 eV, or by 0.3 for an early metal's d and 0.7 for a metal's p."}, "notes": ["Our DFT code projects the states on free atoms' orbitals, made orthogonal by Löwdin's method, and our own script averages over energy, so counts and shares are approximate.", "A shell's centre is the mean energy of the middle 80% of its filled states, over all its element's atoms, and its marks are the means around their 10% and 90% points. Its count includes its share of the bonds, so a formally empty shell has one too.", "Energies are from the valence-band top, and states are counted down to −12 eV, or −17 for Cs 5p and Br 4p. A shell may have gaps between its marks, so its centre is a mean and needn't be a level. Weight in a distant band can pull a mark far out, and the centre too.", "The shares of the highest filled and the lowest empty state are means over any states that are degenerate with them. Those within 0.3 eV can differ, since a flatter band nearby can outweigh that state.", "The rest of the states lies in shells that aren't named, such as most elements' outer s, or in no orbital, as between the atoms. Most metals' empty p shells aren't projected on, so their neighbours' counts and shares take in part of that weight.", "The empty d shell of Cs isn't projected on, so the other atoms' shares take in part of that weight.", "These states are calculated without spin–orbit coupling, which would split Br 4p and Cs 5p.", "The remaining notes are on the crystal's structure and ground state.", "r²SCAN+rVV10 puts Cu's and Ag's filled d levels too high, so such a compound's gap is typically 1 to 2 eV too narrow, and can close."], "values": {"filled_shells": {"Cs 5p": {"electrons_per_atom": 6.0, "centre_eV": -7.2, "lower_mark_eV": -7.3, "upper_mark_eV": -7.0}, "Ag 4d": {"electrons_per_atom": 9.9, "centre_eV": -2.42, "lower_mark_eV": -3.5, "upper_mark_eV": -0.7}, "Pd 4d": {"electrons_per_atom": 8.9, "centre_eV": -2.0, "lower_mark_eV": -4.4, "upper_mark_eV": -0.5}, "Br 4p": {"electrons_per_atom": 5.5, "centre_eV": -2.09, "lower_mark_eV": -4.2, "upper_mark_eV": -0.5}}, "shares_within_0.3_eV_of_the_valence_band_top_percent": {"Br 4p": 61, "Ag 4d": 25, "Pd 4d": 12, "the rest": 2}, "shares_within_0.3_eV_of_the_conduction_band_bottom_percent": {"Br 4p": 55, "Pd 4d": 39, "Ag 4d": 1, "the rest": 6}, "shares_of_the_highest_filled_state_percent": {"Br 4p": 67, "Ag 4d": 25, "Pd 4d": 7, "the rest": 1}, "shares_of_the_lowest_empty_state_percent": {"Br 4p": 54, "Pd 4d": 38, "Ag 4d": 1, "the rest": 7}}, "structure": {"cell": {"a": 15.837, "b": 7.481, "c": 5.949, "beta": 97.45}, "sites": [["Cs", "4i", 0.1932, 0, 0.7413], ["Ag", "4i", 0.4736, 0, 0.2444], ["Pd", "2a", 0, 0, 0], ["Br", "4i", 0.315, 0, 0.2838], ["Br", "8j", 0.0816, 0.2279, 0.2305]], "relaxed_in": "r²SCAN+rVV10", "starting_structure": "a calculated one from the Alexandria database"}, "ground_state": {"method": "r²SCAN+rVV10", "program": "our DFT code", "energy_above_hull_meV_per_atom": 22, "magnetic_order": "none"}, "notes_on_the_results": {"notes": ["The highest energy at which Cs 5p holds most of the states is −7.05 eV, and the next band begins 2.15 eV above that."]}, "run_times": {"this_property": ["Our DFT code, r²SCAN+rVV10 single point with density of states (11 atoms, 80 k-points, 640-point k-mesh for the density of states): 51 s on 16 vCPUs (Intel Xeon)."]}}